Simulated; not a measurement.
{"formula": "Mg4Pd2Pt", "space_group": "R-3m", "property": "Bader charges", "method": {"name": "r²SCAN, with Bader's analysis of the density", "program": "our DFT code", "known_error": "In our tests on over 100 crystals, our DFT code's and VASP's mean charges of an element differed by 0.01 e in the median, and by about 0.3 e at most, in perchlorates, where our DFT code's match a calculation with all the electrons."}, "notes": ["Sites are numbered by element in the order of the structure's list, and are given only where an element's atoms differ by 0.05 e or more.", "A Bader charge is not an oxidation state: in a salt it's usually smaller, and in an alloy it also counts how the atoms share the space.", "Our own script averages the atoms' charges, and gives any maximum of the density on a bond between two like atoms of a non-metal or metalloid to those atoms.", "Electrons between the atoms, as in an electride, count as an atom's unless the density has a maximum there.", "The values leave out spin–orbit coupling."], "structure": {"cell": {"a": 4.466, "c": 21.397}, "sites": [["Mg", "6c", 0, 0, 0.1276], ["Mg", "6c", 0, 0, 0.3797], ["Pd", "6c", 0, 0, 0.2542], ["Pt", "3a", 0, 0, 0]], "relaxed_in": "r²SCAN", "starting_structure": "a calculated one from the Alexandria database"}, "values": {"mean_charges_e": {"Mg": 1.54, "Pd": -2.08, "Pt": -2.01}, "charges_of_unlike_sites_e": {"Mg1": 1.51, "Mg2": 1.58}, "mean_basin_volumes_Å3": {"Mg": 6.5, "Pd": 34.3, "Pt": 28.6}}, "ground_state": {"method": "r²SCAN", "program": "our DFT code", "energy_above_hull_meV_per_atom": 80, "magnetic_order": "none"}, "run_times": {"this_property": ["Our DFT code, r²SCAN single point with Bader charges (7 atoms, 864 k-points): 15 s on 4 vCPUs (AMD EPYC)."]}}